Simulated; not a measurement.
{"formula": "Li3Bi2PuSe6", "space_group": "C2/m", "property": "Bader charges", "method": {"name": "r²SCAN, with Bader's analysis of the density", "program": "our DFT code", "known_error": "In our tests on over 100 crystals, our DFT code's and VASP's mean charges of an element differed by 0.01 e in the median, and by about 0.3 e at most, in perchlorates, where our DFT code's match a calculation with all the electrons."}, "notes": ["Sites are numbered by element in the order of the structure's list, and are given only where an element's atoms differ by 0.05 e or more.", "A Bader charge is not an oxidation state: in a salt it's usually smaller, and in an alloy it also counts how the atoms share the space.", "Our own script averages the atoms' charges, and gives any maximum of the density on a bond between two like atoms of a non-metal or metalloid to those atoms.", "The values leave out spin–orbit coupling.", "The remaining notes are on the crystal's structure and ground state.", "A partly filled 5f shell has several states in r²SCAN, and a calculation can end in one that is up to 0.1 eV per atom above the lowest, with another gap and another ranking of the magnetic orders.", "r²SCAN puts the filled 5f levels of plutonium too high and the empty ones too low, so the real gap may be much wider than r²SCAN's.", "The ground state's band edges weren't searched for again with spin–orbit coupling, so its gap with that may be too wide. The ground state's two gaps alone don't show whether spin–orbit coupling has inverted the bands.", "With spin–orbit coupling a gap in r²SCAN is usually too narrow, unless the bands are inverted, so it needn't be nearer the real one than the gap without.", "r²SCAN can choose the wrong magnetic order, or give one to a crystal that really has none."], "caution": "The crystal's structure or ground state is in some doubt; see the notes after the results.", "values": {"mean_charges_e": {"Li": 0.91, "Bi": 1.17, "Pu": 1.74, "Se": -1.14}, "charges_of_unlike_sites_e": {"Se1": -1.1, "Se2": -1.15}, "mean_basin_volumes_Å3": {"Li": 4.2, "Bi": 23.1, "Pu": 21.6, "Se": 35.5}}, "structure": {"cell": {"a": 7.165, "b": 12.428, "c": 6.999, "beta": 109.74}, "sites": [["Li", "2a", 0, 0, 0], ["Li", "4g", 0, 0.3198, 0], ["Bi", "4h", 0, 0.1651, 0.5], ["Pu", "2d", 0, 0.5, 0.5], ["Se", "4i", 0.2531, 0, 0.7601], ["Se", "8j", 0.2474, 0.1664, 0.2396]], "relaxed_in": "r²SCAN", "starting_structure": "a calculated one from the Alexandria database"}, "ground_state": {"method": "r²SCAN", "program": "our DFT code", "energy_above_hull_meV_per_atom": 0, "magnetic_order": "antiferromagnetic"}, "notes_on_the_results": {"notes": ["The remaining notes are on the crystal's structure and ground state.", "The ground state's moments on plutonium are the spins alone, without the orbital moments that spin–orbit coupling brings. The real moments on plutonium, and their order, may be quite different, or they may vanish.", "In its magnetic order, a distortion shifts atoms by up to 0.01 Å, which is averaged out in the structure that is given."]}, "run_times": {"this_property": ["Our DFT code, r²SCAN single point with Bader charges (24 atoms, 96 k-points, spin-polarised): 4.7 min on 16 vCPUs (Intel Xeon)."]}}